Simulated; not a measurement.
{"formula": "SrCu2Zn2", "space_group": "I4/mmm", "property": "electric field gradients and quadrupole couplings", "method": {"name": "r²SCAN", "program": "dft", "known_error": "In our tests on 74 crystals, 83 quadrupole couplings of various elements lay typically 10% from the measured ones, and within 25% four times in five, though small ones can be far off."}, "notes": ["The gradients are for atoms at rest. Vzz is the tensor's principal value of largest size. A coupling is the size of eQVzz/h, for the isotope's tabulated quadrupole moment Q (Stone, IAEA, INDC(NDS)-0833, 2021)."], "caution": "Some of these results are doubtful; see the notes after them.", "values": {"sites": {"Sr": {"Vzz_1e21_V_per_m2": 2.63, "asymmetry": 0.0, "isotope": "87Sr", "quadrupole_coupling_size_MHz": 19.4, "highest_NQR_line_MHz": 3.24}, "Cu": {"Vzz_1e21_V_per_m2": -2.41, "asymmetry": 0.0, "Vzz_axis": "along c (towards a neighbouring Cu)", "isotope": "63Cu", "quadrupole_coupling_size_MHz": 12.8, "highest_NQR_line_MHz": 6.42}, "Zn": {"Vzz_1e21_V_per_m2": 1.43, "asymmetry": 0.0, "isotope": "67Zn", "quadrupole_coupling_size_MHz": 4.23, "highest_NQR_line_MHz": 1.27}}}, "structure": {"cell": {"a": 4.239, "c": 10.375}, "sites": [["Sr", "2a", 0, 0, 0], ["Cu", "4e", 0, 0, 0.3803], ["Zn", "4d", 0, 0.5, 0.25]], "relaxed_in": "r²SCAN", "starting_structure": "a calculated one from the Open Quantum Materials Database"}, "ground_state": {"method": "r²SCAN", "program": "dft", "energy_above_hull_meV_per_atom": 65, "magnetic_order": "none"}, "notes_on_the_results": {"notes": ["By Löwdin's projections, Cu's d orbitals hold 9.81 electrons, and dxy + dx²−y² − (dxz + dyz)/2 − dz² is 0.00, with z along the axis of Vzz. These counts move charge from anions to cations, so they compare only between sites with like neighbours, and to about 0.03 electron. A positive imbalance makes Vzz more positive, but uneven p orbitals, which aren't counted, often outweigh it.", "At Sr and Zn, a coarser mesh of k-points may change the gradient by up to a quarter, or by 0.04 × 10²¹ V/m² where it is small."]}, "run_times": {"this_property": ["r²SCAN single point with electric field gradients, 2 runs (5 atoms): 14 s (1,944 k-points) and 32 s (4,608 k-points) on 4 vCPUs (AMD EPYC).", "r²SCAN single point (5 atoms, 972 k-points): 16 s on 4 vCPUs (AMD EPYC).", "Together these used 4.1 vCPU-minutes."]}}